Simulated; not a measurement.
{"formula": "Mg3Si4O10(O2)", "space_group": "Cc", "property": "piezoelectric response", "method": {"name": "r²SCAN+rVV10, from the Berry phases and stresses of strained cells, the Born charges and the vibrations at Γ, at 0 K, with the response to a field in r²SCAN", "program": "dft", "known_error": "In our tests of r²SCAN on three crystals like wurtzite, d₃₃ was 2 to 20% from the measured one, and a soft crystal's coefficients, or those whose electrons' and atoms' parts largely cancel, can be much further off."}, "notes": ["The coefficients are the independent ones of one domain, in Voigt's notation, with x along a and y in the plane of a and b. e is for a held strain, and d for a free crystal. Both change sign in the inverted crystal.", "The remaining notes are on the crystal's structure and ground state.", "The gap in r²SCAN+rVV10 is typically 20 to 30% too narrow, by our tests."], "caution": "Some of these results are doubtful; see the notes after them.", "values": {"largest_longitudinal_e_C_per_m2": 0.02, "largest_longitudinal_d_pC_per_N": null, "largest_shear_d_pC_per_N": null, "size_of_hydrostatic_d_pC_per_N": 0.3, "largest_longitudinal_g_mV_m_per_N": null, "largest_thickness_coupling_k2_percent": 0.0, "largest_shear_thickness_coupling_k2_percent": 0.0, "largest_clamped_film_e31f_C_per_m2": 0.03, "largest_harvesting_figure_GPa": 0.02, "e_C_per_m2": {"e11": 0.01, "e12": 0.0, "e13": 0.01, "e15": 0.0, "e24": -0.01, "e26": -0.01, "e31": 0.01, "e32": 0.0, "e33": 0.01, "e35": 0.01}, "d_pC_per_N": null, "elastic_constants_GPa": {"C11": 292, "C12": 108, "C13": 15.0, "C22": 249, "C23": 14.4, "C33": 55.6, "C44": 16.2, "C55": 3.4, "C66": 81.3, "C15": -8.2, "C25": -6.8, "C35": -1.0, "C46": -4.1}}, "structure": {"cell": {"a": 5.391, "b": 9.093, "c": 18.757, "beta": 96.66}, "sites": [["Mg", "4a", 0, 0.0072, 0], ["Mg", "4a", 0.0324, 0.3366, 0.4999], ["Mg", "4a", 0.0645, 0.3197, 0.9993], ["Si", "4a", 0.2662, 0.4951, 0.6488], ["Si", "4a", 0.2667, 0.1689, 0.1485], ["Si", "4a", 0.2973, 0.3421, 0.3508], ["Si", "4a", 0.2989, 0.3219, 0.8509], ["O", "4a", 0.029, 0.2681, 0.3228], ["O", "4a", 0.0308, 0.2465, 0.8239], ["O", "4a", 0.2314, 0.4937, 0.5611], ["O", "4a", 0.2348, 0.1715, 0.061], ["O", "4a", 0.2647, 0.3371, 0.1776], ["O", "4a", 0.2527, 0.1322, 0.5338], ["O", "4a", 0.3124, 0.0405, 0.4657], ["O", "4a", 0.2999, 0.4896, 0.8219], ["O", "4a", 0.3286, 0.3446, 0.4383], ["O", "4a", 0.3342, 0.3207, 0.9386], ["O", "4a", 0.5341, 0.4194, 0.6762], ["O", "4a", 0.5352, 0.0952, 0.1762]], "relaxed_in": "r²SCAN+rVV10", "starting_structure": "a calculated one from the Alexandria database"}, "ground_state": {"method": "r²SCAN+rVV10", "program": "dft", "energy_above_hull_meV_per_atom": 118, "magnetic_order": "none"}, "notes_on_the_results": {"notes": ["The longitudinal e is largest in size along (x, y, z) = (0.61, 0.00, 0.79), at +0.02 C/m². Of that, 0.00 comes from the electrons with the atoms held, and +0.02 from the atoms' shifts.", "A plate's most nearly longitudinal thickness vibration has a coupling k² of under 0.1%, however the plate is cut. A shear thickness vibration's k² is under 0.1% in any cut.", "In a film that its substrate holds in the plane, the transverse coefficient e₃₁,f, which is the charge on its faces for a stretch in the plane, is up to 0.03 C/m² in size, with the film's normal along (x, y, z) = (0.15, 0.00, 0.99). The harvesting figure e₃₁,f²/ε is under 0.1 GPa.", "The strain coefficients d are too unsure to count one by one, since together they would change by more than a quarter with C₁₁, C₂₂, … C₆₆ each 1 GPa stiffer and the vibrations stiffer by their likely error. Most of that change comes from the vibrations, the lowest of which is at 16 cm⁻¹. So stiffened, the largest longitudinal d would be 0.6 pC/N, a plate's largest voltage coefficient g would be 11.6 mV m/N and the largest shear coefficient would be 0.8 pC/N. The hydrostatic coefficient, which is the polarisation that an equal pressure on all sides gives, is less sensitive, and is 0.3 pC/N in size.", "No total e here reaches 0.1 C/m², and two programs' values can differ by 0.02 C/m², so e and the figures that follow from it are rough.", "Those oversensitive figures came out as follows: the largest longitudinal d 1.3 pC/N, a plate's largest g 23.7 mV m/N and the largest shear coefficient 1.8 pC/N.", "The lowest vibration at Γ, at 16 cm⁻¹, is too near zero to tell whether the crystal would distort.", "The remaining notes are on the crystal's structure and ground state.", "Another structure of this formula, one from the Materials Project in space group P-1, lies 7 meV per atom below the crystal."]}, "run_times": {"this_property": ["r²SCAN+rVV10 finite-difference Γ-point phonons with their ground state (38 atoms, 24 k-points): 13 min on 16 vCPUs (AMD EPYC).", "r²SCAN DFPT permittivity and Born charges with their ground state (38 atoms, 24 k-points, further k-points of its own for the field's response): 60 s on 16 vCPUs (AMD EPYC).", "r²SCAN+rVV10 single point with Berry-phase polarisation, 3 runs (38 atoms, 50 k-points): 10 to 25 s each on 16 vCPUs, summing to 51 s.", "r²SCAN+rVV10 single point with Berry-phase polarisation, 4 runs (38 atoms, 50 k-points): 26 s to 1.7 min each on 4 vCPUs, summing to 3.9 min.", "r²SCAN+rVV10 single point with Berry-phase polarisation, 2 runs (38 atoms, 50 k-points): 3 to 4 s each on one H100 GPU.", "Together these used 4.1 vCPU-hours and 7 s of an H100."]}}